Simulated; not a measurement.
{"formula": "BaMnS3", "space_group": "C2/c", "property": "magnetic ordering temperature, exchange couplings and magnons", "method": {"name": "r²SCAN linear response, with a classical Monte Carlo", "program": "The DFT code and UppASD 6.0.2"}, "notes": ["The spins are turned slightly, with all the electrons free to relax, and the energy is mapped on E = −Σ J e·e over pairs of unit vectors, so a positive J favours parallel spins.", "The Curie–Weiss temperature is much rougher than an ordering temperature, and can have the wrong sign where couplings compete.", "A coupling's neighbours are the number of such pairs that an atom of its first site has, on average.", "With the same couplings, quantum spins S would have mean-field and Curie–Weiss temperatures (S + 1)/S times as large as these classical ones.", "The remaining notes are on the crystal's structure and ground state.", "r²SCAN can choose the wrong magnetic order, or give one to a crystal that really has none."], "caution": "Some of these results are doubtful; see the notes after them.", "structure": {"cell": {"a": 6.718, "b": 11.579, "c": 5.799, "beta": 95.7}, "sites": [["Ba", "4e", 0, 0.3317, 0.25], ["Mn", "4a", 0, 0, 0], ["S", "4e", 0, 0.8402, 0.25], ["S", "8f", 0.2393, 0.0787, 0.2778]], "relaxed_in": "r²SCAN", "starting_structure": "a guess, made by putting other elements into another crystal's structure, and relaxing or resizing it with learned potentials"}, "values": {"neel_temperature_K": 73, "mean_field_temperature_K": 193, "curie_weiss_temperature_K": -188, "model_keeps_the_order": true, "magnon_bandwidth_meV": 37, "fastest_magnon_speed_km_per_s": 15, "mean_spins_with_what_they_induce_μB": {"Mn": 2.91}, "chief_couplings": [{"pair": "Mn–Mn", "distance_Å": 2.9, "neighbours": 2, "spins": "opposed", "J_meV": -21.3}, {"pair": "Mn–Mn", "distance_Å": 5.8, "neighbours": 2, "spins": "parallel", "J_meV": 1.0}, {"pair": "Mn–Mn", "distance_Å": 6.69, "neighbours": 4, "spins": "opposed", "J_meV": -1.6}, {"pair": "Mn–Mn", "distance_Å": 6.72, "neighbours": 2, "spins": "parallel", "J_meV": -1.2}]}, "ground_state": {"method": "r²SCAN", "program": "dft", "energy_above_hull_meV_per_atom": 0, "magnetic_order": "antiferromagnetic"}, "notes_on_the_results": {"notes": ["In this calculation it is an insulator, with a gap of 0.51 eV. That is judged on a k-mesh, between whose points so narrow a gap may close.", "All of one atom's couplings add up to: Mn +50.0 meV. In such a sum each counts as positive where it favours this order. The model fades them out between 7 and 14 Å, and each sum is of the faded ones, though the chief couplings are given whole. In the model, parallel spins lie 49 meV per spin above this order, with the structure held.", "This order isn't quite stable in the model, but cooling it in UppASD finds nothing that is lower by a thousandth of its energy.", "In one direction its order has next to no stiffness, since its layers or chains are hardly coupled or since couplings cancel, and a lone layer or chain of such spins never quite orders. So the Monte Carlo's figure is only an estimate: the temperature at which the order spreads across the finite sample that was simulated, or across one of its layers. Whether and where the real crystal orders would depend on its anisotropy and on quantum fluctuations, which are left out.", "The magnons are from linear spin-wave theory without anisotropy. The long waves' speed in the slowest direction couldn't be settled.", "The response is on a k-mesh of 64 points, with a smearing of 0.05 eV.", "For Cr, Mn, Fe and Ni, r²SCAN's couplings are usually too strong (judging by Alaei et al., arXiv:2504.15764). Classical spins order too low, which partly hides that in the temperature.", "The remaining notes are on the crystal's structure and ground state.", "The crystal's relaxation began in space group Cc with 10 atoms in the primitive cell, and ended within 0.03 Å of the higher symmetry of space group C2/c.", "Without a U, the gap in r²SCAN of a compound with moments on an open d shell can be several times too narrow."]}, "run_times": {"this_property": ["r²SCAN single point (20 atoms, 40 k-points, spin-polarised, light settings): 6 s on 16 vCPUs (AMD EPYC).", "r²SCAN single point with exchange couplings (20 atoms, 64 k-points, spin-polarised): 5.0 min on 16 vCPUs (Intel Xeon).", "UppASD, classical Heisenberg Monte Carlo temperature scan with the model's ground state and spin waves (4 spins and 224 couplings per cell, supercells of some thousands of spins): 3.6 min on 2 vCPUs (AMD EPYC).", "Together these used 89 vCPU-minutes."]}}